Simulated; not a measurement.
{"formula": "AgIn(SeO4)2", "space_group": "R-3", "property": "infrared spectrum", "method": {"name": "r²SCAN, from the harmonic vibrations at Γ and the Born charges", "program": "dft", "known_error": "In our tests of r²SCAN on 200 measured infrared and Raman lines of 41 crystals, half of the frequencies were within 1.6% and nine in ten within 7%, soft ones worst, but no intensity was compared with a measurement."}, "notes": ["By symmetry, the optical modes are 5Ag + 5Eg, seen in Raman spectra alone; and 6Au + 6Eu, seen in infrared spectra alone.", "Only a few kinds of bond are examined in naming a mode's motion, so it may also stretch others.", "An imaginary frequency means that in r²SCAN the crystal would distort along that vibration.", "The lines are at their harmonic, transverse frequencies, and a negative one is imaginary. Stability away from Γ wasn't calculated. Intensities are areas, averaged over directions and for a mole of the formula as it's written. A relative one has the largest as 100, and is null where symmetry forbids the line. Brackets give the direction of the field that is absorbed. Only the main shares of the kinetic energy are given.", "The remaining notes are on the crystal's structure and ground state.", "r²SCAN puts Cu's and Ag's filled d levels too high, so such a compound's gap is typically 0.8 to 1.5 eV too narrow, and can close."], "structure": {"cell": {"a": 5.011, "c": 22.029}, "sites": [["Ag", "3a", 0, 0, 0], ["In", "3b", 0, 0, 0.5], ["Se", "6c", 0, 0, 0.2508], ["O", "6c", 0, 0, 0.3241], ["O", "18f", -0.001, 0.3107, 0.225]], "relaxed_in": "r²SCAN", "starting_structure": "a calculated one from the Alexandria database"}, "values": {"infrared_active_lines": 12, "strongest_line_cm-1": null, "as_calculated_for_the_unstable_structure": {"strongest_line_cm-1": 827, "its_intensity_km_per_mol": 2425, "total_intensity_km_per_mol": 5565, "highest_polar_longitudinal_frequency_cm-1": 960, "lines": [{"frequency_cm-1": -26, "symmetry": "Eu (⊥ c)", "relative_intensity": 3, "raman_active": false, "kinetic_energy": "Ag 68%, O 20%"}, {"frequency_cm-1": 40, "symmetry": "Au (∥ c)", "relative_intensity": 2, "raman_active": false, "kinetic_energy": "Ag 78%"}, {"frequency_cm-1": 82, "symmetry": "Eu (⊥ c)", "relative_intensity": 3, "raman_active": false, "kinetic_energy": "O 77%", "motion": "turns SeO₄ groups"}, {"frequency_cm-1": 122, "symmetry": "Eg", "relative_intensity": null, "raman_active": true, "kinetic_energy": "Se 50%, O 50%", "motion": "shifts SeO₄ groups"}, {"frequency_cm-1": 155, "symmetry": "Ag", "relative_intensity": null, "raman_active": true, "kinetic_energy": "Se 61%, O 39%", "motion": "shifts SeO₄ groups"}, {"frequency_cm-1": 162, "symmetry": "Au (∥ c)", "relative_intensity": 4, "raman_active": false, "kinetic_energy": "In 49%, O 45%"}, {"frequency_cm-1": 175, "symmetry": "Eg", "relative_intensity": null, "raman_active": true, "kinetic_energy": "O 93%", "motion": "turns SeO₄ groups"}, {"frequency_cm-1": 184, "symmetry": "Eu (⊥ c)", "relative_intensity": 15, "raman_active": false, "kinetic_energy": "In 54%, O 34%"}, {"frequency_cm-1": 309, "symmetry": "Ag", "relative_intensity": null, "raman_active": true, "kinetic_energy": "O 90%", "motion": "turns SeO₄ groups"}, {"frequency_cm-1": 313, "symmetry": "Au (∥ c)", "relative_intensity": 0, "raman_active": false, "kinetic_energy": "O 57%, Se 22%, In 21%"}, {"frequency_cm-1": 318, "symmetry": "Eu (⊥ c)", "relative_intensity": 6, "raman_active": false, "kinetic_energy": "O 86%", "motion": "bends SeO₄ groups"}, {"frequency_cm-1": 345, "symmetry": "Eg", "relative_intensity": null, "raman_active": true, "kinetic_energy": "O 94%", "motion": "bends SeO₄ groups"}, {"frequency_cm-1": 389, "symmetry": "Au (∥ c)", "relative_intensity": 21, "raman_active": false, "kinetic_energy": "O 85%", "motion": "bends SeO₄ groups"}, {"frequency_cm-1": 418, "symmetry": "Ag", "relative_intensity": null, "raman_active": true, "kinetic_energy": "O 93%", "motion": "bends SeO₄ groups"}, {"frequency_cm-1": 440, "symmetry": "Eg", "relative_intensity": null, "raman_active": true, "kinetic_energy": "O 82%, Se 18%", "motion": "bends SeO₄ groups"}, {"frequency_cm-1": 450, "symmetry": "Eu (⊥ c)", "relative_intensity": 32, "raman_active": false, "kinetic_energy": "O 75%, Se 20%", "motion": "bends SeO₄ groups"}, {"frequency_cm-1": 806, "symmetry": "Eg", "relative_intensity": null, "raman_active": true, "kinetic_energy": "O 82%, Se 18%", "motion": "stretches Se–O antisymmetrically"}, {"frequency_cm-1": 827, "symmetry": "Eu (⊥ c)", "relative_intensity": 100, "raman_active": false, "kinetic_energy": "O 83%, Se 17%", "motion": "stretches Se–O antisymmetrically"}, {"frequency_cm-1": 838, "symmetry": "Au (∥ c)", "relative_intensity": 21, "raman_active": false, "kinetic_energy": "O 96%", "motion": "stretches Se–O"}, {"frequency_cm-1": 861, "symmetry": "Ag", "relative_intensity": null, "raman_active": true, "kinetic_energy": "O 99%", "motion": "stretches Se–O symmetrically"}, {"frequency_cm-1": 921, "symmetry": "Au (∥ c)", "relative_intensity": 23, "raman_active": false, "kinetic_energy": "O 83%, Se 17%", "motion": "stretches Se–O antisymmetrically"}, {"frequency_cm-1": 952, "symmetry": "Ag", "relative_intensity": null, "raman_active": true, "kinetic_energy": "O 78%, Se 22%", "motion": "stretches Se–O antisymmetrically"}]}}, "ground_state": {"method": "r²SCAN", "program": "dft", "energy_above_hull_meV_per_atom": 27, "magnetic_order": "none"}, "notes_on_the_results": {"notes": ["No line or strength counts as a value, since the structure is unstable.", "The Born charges, as means over directions and each element's atoms, are 1.50 for Ag, 3.75 for In, 3.61 for Se and −1.56 for O. A line's dipole needn't follow from the mean Born charges, since their principal values run from −2.63 to −1.01 for O."]}, "run_times": {"this_property": ["r²SCAN DFPT Γ-point phonons, permittivity and Born charges with their ground state (12 atoms, 81 k-points, further k-points of its own for the field's response): 42 s on 16 vCPUs (Intel Xeon)."]}}